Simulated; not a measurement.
{"formula": "Mg8Rh2In", "space_group": "C2/m", "property": "optical response and colour of a metal", "method": {"name": "r²SCAN", "program": "dft", "known_error": "In our tests on 21 metals, its reflectance near 633 nm missed the measured one by 4 percentage points in the median, but by 19 to 28 in copper, TiN and AuAl₂, and in an earlier test by 38 in VN."}, "notes": ["The spectrum is that of independent particles, without local fields or spin–orbit coupling. The free electrons' damping isn't calculated, but taken as 0.1 eV. The transitions between bands are smeared by 0.1 eV, and their lifetimes, which would smooth peaks and dips, are left out.", "A reflectance is a flat surface's at normal incidence, and the colour is that of its mirror reflection in daylight. They and ε are means over polarisations. The film is free-standing and has that mean ε, and the sunlight is AM1.5G. The sphere is far smaller than the wavelength, and a value for a range is a mean over photon energy.", "The lowest plasmon is taken as the first energy at which ε₁ rises through zero with an ε₂ under 2, or under 5 if that zero is sharp. The strongest peak of energy loss can lie far higher. Over 8 eV ε₁ often grazes zero, so the plasmon can be many eV wide, and another zero could have counted. Its energy hasn't been tested against measurement."], "structure": {"cell": {"a": 8.14, "b": 11.735, "c": 4.85, "beta": 101.23}, "sites": [["Mg", "4g", 0, 0.256, 0], ["Mg", "4i", 0.3712, 0, 0.1768], ["Mg", "8j", 0.1876, 0.1367, 0.5681], ["Rh", "4h", 0, 0.3296, 0.5], ["In", "2a", 0, 0, 0]], "relaxed_in": "r²SCAN", "starting_structure": "a calculated one from the Alexandria database"}, "values": {"unscreened_plasma_energy_of_free_electrons_eV": 4.7, "least_unscreened_plasma_energy_over_polarisations_eV": 4.28, "polarisation_of_plasmon_and_onset": "in the direction in which the crystal conducts best", "lowest_plasmon_eV": 10.67, "interband_onset_eV": null, "reflectance_percent": {"450 nm": 69, "550 nm": 69, "633 nm": 72, "650 nm": 72}, "permittivity_at_633_nm": {"ε1": -16, "ε2": 19}, "interband_ε2": {"0.5 eV": 95, "0.75 eV": 62, "1 eV": 37, "1.25 eV": 33, "1.5 eV": 30, "2 eV": 17, "3 eV": 7.7, "5 eV": 2.7}, "plasmonic_quality_−ε1/ε2_at_633_nm": 0.86, "colour_CIELAB": {"L*": 87, "a*": 1, "b*": 1, "C*": 1}, "sunlight_absorbed_by_an_opaque_piece_percent": 28, "daylight_through_a_10_nm_film_percent": 24, "width_of_hyperbolic_range_eV": 0.0, "absorption_of_a_small_sphere_in_water_um2_per_um3": {"400 to 700 nm": 16, "700 to 1350 nm": 3.8}, "mean_interband_ε2_from_800_to_2500_nm": 48}, "ground_state": {"method": "r²SCAN", "program": "dft", "energy_above_hull_meV_per_atom": 89, "magnetic_order": "none"}, "notes_on_the_results": {"notes": ["The free electrons' plasma energy is 4.70 eV (5.1 at 22° from c, 4.7 along b and 4.3 at 33° from a). The plasmon is given for light polarised in the direction in which the crystal conducts best. With the transitions between bands, the lowest plasmon lies at 10.67 eV, where that polarisation's ε₁ rises through zero and ε₂, with the free electrons' part, is 0.66.", "For light polarised in the direction in which the crystal conducts best, the ε₂ of the transitions between bands is already over 1 at 0.3 eV, the lowest energy that is looked at, so no onset is given. A clear window, in which it stays under 1 just above the plasmon, is looked for only where the plasmon lies under 5 eV.", "At 633 nm, depending on the polarisation, the reflectance runs from 69 to 76%, a contrast of 8 points by the unrounded values.", "The absorption of a small sphere of it in water has no strong, clear peak between 0.5 and 5 eV, but rises to 196 μm² per μm³ by 5 eV. The sphere's plasmon needs ε₁ near −3.5 and a small ε₂."]}, "run_times": {"this_property": ["r²SCAN single point with independent-particle optics (11 atoms, 288 k-points, 141 bands, k·p interpolation between the k-points): 57 s on 16 vCPUs (AMD EPYC)."]}}